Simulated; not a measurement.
{"formula": "BaYb2CuO5", "space_group": "Pnma", "property": "effective masses", "method": {"name": "r²SCAN without spin–orbit coupling or phonons, as the bare bands' conductivity masses, averaged over each edge's carriers at 300 K", "program": "The DFT code and BoltzTraP2 26.3.1"}, "notes": ["A carrier's mass is the harmonic mean over directions.", "The distance to the next band is the least at one k-point, among the states within 0.1 eV of the edge.", "Spin–orbit coupling on its heavy atoms can change the masses markedly.", "The moments are held in their order, which a real crystal may have lost at 300 K. Another order, even of nearly the same energy, can halve or double a heavy mass.", "Values are capped at 50 mₑ. A heavier mass is only rough, and the interpolation's noise can make it far too light.", "Coordinates of k are in the reciprocal axes of the conventional cell.", "The remaining notes are on the crystal's structure and ground state.", "r²SCAN binds trivalent Yb too weakly, by about 0.6 eV for each Yb atom beyond its usual error, and divalent YbCl₂ by 0.4, in our tests against measurement. It also puts Yb's filled 4f levels too high, which narrows the gap of a compound of divalent Yb or closes it.", "Beside the open 4f shell of trivalent Ce, Eu or Yb, the gap in r²SCAN usually opens at the 4f levels, and was 4 to 8 times too narrow in our tests on five oxides.", "r²SCAN can choose the wrong magnetic order, or give one to a crystal that really has none."], "caution": "Some of these results are doubtful; see the notes after them.", "structure": {"cell": {"a": 12.027, "b": 5.596, "c": 7.081}, "sites": [["Ba", "4c", 0.0959, 0.25, 0.0689], ["Yb", "4c", 0.213, 0.25, 0.6152], ["Yb", "4c", 0.4264, 0.25, 0.8961], ["Cu", "4c", 0.3391, 0.25, 0.2819], ["O", "4c", 0.399, 0.25, 0.5837], ["O", "8d", 0.0682, 0.5052, 0.663], ["O", "8d", 0.2284, 0.0035, 0.3575]], "relaxed_in": "r²SCAN", "starting_structure": "a measured one from the Crystallography Open Database"}, "values": {"electron_mass_mₑ": 28, "electron_masses_by_direction_mₑ": {"along b": 16, "along c": 34, "along a": "over 50"}, "electron_density_of_states_mass_mₑ": 14, "effective_density_of_conduction_states_at_300_K_per_cm3": 1.3e+21, "conduction_bottom_at": "zone-boundary point k = (0, 0.5, 0)", "distance_to_the_next_conduction_band_of_its_spin_eV": 0.0, "hole_mass_mₑ": 1.9, "hole_masses_by_direction_mₑ": {"along a": 0.99, "along b": 1.9, "along c": 20}, "hole_density_of_states_mass_mₑ": 2.7, "effective_density_of_valence_states_at_300_K_per_cm3": 1.1e+20, "valence_top_at": "zone-boundary point k = (0, 0.5, 0)", "distance_to_the_next_valence_band_of_its_spin_eV": 0.18}, "ground_state": {"method": "r²SCAN", "program": "dft", "energy_above_hull_meV_per_atom": 0, "magnetic_order": "antiferromagnetic", "kind_of_order_is_decided_in_this_method": false}, "notes_on_the_results": {"notes": ["Electrons, whose edge lies at the zone-boundary point k = (0, 0.5, 0): 16.0 mₑ along b, 33.8 along c and 61 along a, with a harmonic mean of 27.7. Their density-of-states mass, with all bands and valleys, is 13.7 mₑ. At the edge's own wavevector, the next band of its spin lies 0.03 eV higher. Among the states within 0.1 eV of the edge, that vertical distance falls to zero.", "HSE06 puts the conduction bottom at zone-boundary point k = (0, 0.5, 0.5), so the electrons' masses may differ from these.", "HSE06 puts the valence top at Γ, so the holes' masses may differ from these.", "The gap of these bands, 0.30 eV, is well under HSE06's, 3.11, but HSE06 can overstate the gaps of such compounds, so either may be the nearer.", "The real crystal may be a metal, without these band edges.", "The remaining notes are on the crystal's structure and ground state.", "The magnetic order is undecided, since the lowest states are too close to rank with confidence.", "The ground state's band edges weren't searched for again with spin–orbit coupling, so its gap with that may be too wide."], "on_the_method": {"known_error": "We have no test on magnets or on bands as narrow as its electrons', whose masses depend strongly on the functional, and whose real carriers often hop as small polarons."}}, "run_times": {"this_property": ["r²SCAN single point with band energies, 10 runs (36 atoms, 80 k-points, spin-polarised): from 2.0 min (bands at 30 k-points) to 8.6 min (bands at 112 k-points) on 16 vCPUs, summing to 36 min.", "BoltzTraP2, band interpolation and Boltzmann transport (36 atoms, 16 bands, 537 irreducible k-points): 18 s on 4 vCPUs (AMD EPYC).", "Together these used 9.6 vCPU-hours."]}}